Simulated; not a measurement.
{"formula": "SnF4", "space_group": "I4/mmm", "property": "point defect", "of": {"defect": "Nb on Sn's site"}, "method": {"name": "r²SCAN+rVV10 supercell at one k-point, searched from several starting structures in PBEsol, corrected for its size, and set against HSE06's band edges", "program": "VASP 6.6.1, with our DFT code for the band edges and the permittivity, and pydefect 0.10.1 for the correction", "known_error": "Twenty donors' levels were 0.15 eV from measured ones on average, but the seven deeper than 0.1 eV were 0.4 off and the worst 1.4; formation energies were 0.5 eV off for Schottky and Frenkel pairs, nearly all in halides, and a like calculation of neutral oxygen vacancies was 0.8 eV off."}, "notes": ["Charges from +1 to −1 were calculated, in a supercell of 80 atoms whose images lie 11.2 Å apart. There, at one mean-value k-point, away from Γ, VASP relaxed eight defect structures with PBEsol, and then, with r²SCAN+rVV10, the best at each charge that the defect held. A relaxation stops, often at its first step in the second functional, once it is predicted to gain under 4 meV more in the first or 8 meV in the second, and that gain is counted. One that runs out of steps may have up to 50 meV left. The size correction (after Kumagai and Oba) uses a static permittivity of 4.0 to 10.5 by axis.", "Only the nearest neighbours are listed, so longer bonds may be left out.", "The remaining notes are on the crystal's structure and ground state.", "The gap of a halide in r²SCAN+rVV10 is typically 25 to 35% too narrow, by our tests."], "caution": "Some of these results are doubtful; see the notes after them.", "values": {"stable_charges": null, "transition_levels": null}, "structure": {"cell": {"a": 4.062, "c": 7.67}, "sites": [["Sn", "2a", 0, 0, 0], ["F", "4c", 0, 0.5, 0], ["F", "4e", 0, 0, 0.2462]], "relaxed_in": "r²SCAN+rVV10", "starting_structure": "a measured one from the Crystallography Open Database"}, "ground_state": {"method": "r²SCAN+rVV10", "program": "our DFT code", "energy_above_hull_meV_per_atom": 0, "magnetic_order": "none"}, "notes_on_the_results": {"notes": ["The band edges are HSE06's, by our DFT code, 5.7 eV apart. Aligned by the mean electrostatic potential, HSE06's valence-band top lies 1.13 eV below r²SCAN+rVV10's, and its conduction-band bottom 0.36 eV above r²SCAN+rVV10's, whose gap is 4.18 eV with the supercell's settings. These values leave out spin–orbit coupling, which hardly changes the ground state's gap. Unless it is said below, a deep level stays put while those edges move, so its depth changes by that edge's shift.", "The defect's levels aren't settled, since at a charge of −1 a run didn't finish or didn't settle.", "The study goes on without counting those runs of the defect, so none of the numbers below is settled. That leaves no calculated state at a charge of −1, though one there may be stable. It may lie far lower, so any formation energy below may be far too high, and any charge beyond those that were calculated is a guess. As the Fermi level rises through the gap, the defect's charge goes from +1 to 0. (+1/0) lies 4.49 eV above the valence-band top and 1.18 eV below the conduction-band bottom. A missing state could only deepen the donor level.", "At a charge of +1, it has 6 F at 1.86 to 1.97 Å, where Sn had 6 F at 1.89 to 2.03 Å. At a charge of 0, with one unpaired electron and 89% of the atoms' spin on one Nb, it has 6 F at 1.89 to 2.07 Å, where Sn had 6 F at 1.89 to 2.03 Å.", "Formation energy, not settled: −0.03 eV with the Fermi level in mid-gap (−2.87 eV at the valence-band top and 1.62 eV at the conduction-band bottom), under the conditions of growth that favour the defect most, with chemical potentials, counted from the elements at 0 K, of −6.22 eV for Nb and −2.21 eV for Sn, in equilibrium with solid SnF₃ (structure by analogy) and solid NbF₅ from the Materials Project. Where the energy is below zero, the defect would form until it had moved the Fermi level.", "At a charge of 0 the defect can capture a hole from the valence-band top, which frees 4.49 eV. Its luminescence isn't settled, since its levels aren't, so these numbers are only for information. The atoms then move, by 1.5 amu^½ Å in mass-weighted distance, and give 1.35 eV to phonons, so the emission peaks at 3.14 eV. Of that relaxation, 0.56 eV is the correction for the cell's size, mostly for the ions' polarisation beyond it. The motion and its forces are only those within the cell. By the forces that set off that motion, the phonons' mean energy is 74 meV, and so the Huang–Rhys factor is 18. That makes the band 0.75 eV wide at half its height in the cold, and 0.79 eV at 300 K. The two states' parabolas cross 1.8 eV up, which is the classical barrier to capture without light. Any error in HSE06's gap passes into these energies.", "At a charge of −1 at least one starting structure didn't settle, or rearranged the whole cell, and is left out. Where Nb has a partly filled d or f shell, its levels are less sure, since r²SCAN misplaces such a shell. At a charge of −1 the extra electrons spread widely from each of the search's usual starting structures that settled in PBEsol, whose conduction band lies too low. So three distorted starting structures were relaxed again at a k-point where that band lies 0.51 eV higher. None gave a settled structure with those electrons localised in the gap. A DX centre isn't ruled out.", "The remaining notes are on the crystal's structure and ground state.", "Learned potentials relaxed some other structures of this formula and put them higher, and DFT didn't calculate them, so one may still be lower."]}, "run_times": {"this_property": ["Our DFT code, r²SCAN single point, 2 runs (5 atoms): 4 s (128 k-points) and 6 s (600 k-points) on 4 vCPUs (AMD EPYC).", "Our DFT code, r²SCAN single point with band energies, 3 runs (5 atoms): from 4 s (7×7×7 k-mesh, bands at 4 k-points) to 7 s (128 k-points, bands at 90 k-points) on 4 vCPUs (AMD EPYC), summing to 16 s.", "Our DFT code, HSE06 single point with band energies (5 atoms, 75 k-points, bands at 1 k-point): 8 s on 16 vCPUs (AMD EPYC).", "Our DFT code, r²SCAN DFPT Γ-point phonons, permittivity and Born charges with their ground state (5 atoms, 128 k-points, further k-points of its own for the field's response): 15 s on 4 vCPUs (AMD EPYC).", "pydefect, finite-size charge corrections, 8 runs: 3 to 4 s each on 4 vCPUs (AMD EPYC), summing to 25 s.", "Its runs, timed or not, include those on the perfect crystal, and any on an element, but not those behind its hull of competing phases."]}}